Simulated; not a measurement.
{"formula": "Sr2Ag2Sn3", "space_group": "C2/m", "property": "plasma frequency and Fermi velocity", "method": {"name": "r²SCAN", "program": "The DFT code and BoltzTraP2 26.3.1", "known_error": "In our tests on 28 metals, its plasma frequencies missed the measured ones by 13% in the median and were mostly too high, most of all in the magnets Fe and FeSn, at 1.7 and 2.6 times the measured."}, "notes": ["BoltzTraP2 interpolated the bands from 2220 irreducible k-points. The sums over the Fermi surface are at 300 K, without spin–orbit coupling. The plasma frequency is Drude's, unscreened. All electrons are taken to have one mean free path λ, which isn't calculated. Correlations that make electrons heavier are left out."], "structure": {"cell": {"a": 11.549, "b": 4.684, "c": 7.717, "beta": 113.19}, "sites": [["Sr", "4i", 0.3506, 0, 0.2166], ["Ag", "4i", 0.3552, 0, 0.7457], ["Sn", "2a", 0, 0, 0], ["Sn", "4i", 0.1089, 0, 0.4445]], "relaxed_in": "r²SCAN", "starting_structure": "a calculated one from the Alexandria database"}, "values": {"plasma_frequency_eV": 3.83, "rms_fermi_velocity_1e5_m_per_s": 5.72, "resistivity_times_mean_free_path_1e-16_ohm_m2": 21.3, "lowest_plasma_frequency_eV": 3.7, "highest_plasma_frequency_eV": 3.97, "resistivity_times_mean_free_path_along_best_axis_1e-16_ohm_m2": 19.7, "resistivity_times_mean_free_path_along_worst_axis_1e-16_ohm_m2": 23.9}, "ground_state": {"method": "r²SCAN", "program": "dft", "energy_above_hull_meV_per_atom": 122, "magnetic_order": "none"}, "notes_on_the_results": {"notes": ["The plasma frequency is 3.97 eV at 10° from [101], 3.81 along b and 3.70 at 14° from [10−1], with a root mean square of 3.83. On their own k-mesh, these sums have 0.47 states per eV and atom at the Fermi level.", "The resistivity times λ is 19.7 × 10⁻¹⁶ Ω m² at 15° from [101], 20.7 along b and 23.9 at 9° from [10−1], with a harmonic mean of 21.3.", "The remaining notes are on the crystal's structure and ground state.", "Another structure of this formula, one from Alexandria in space group Cmcm, lies 113 meV per atom below the crystal."]}, "run_times": {"this_property": ["r²SCAN single point with band energies, 8 runs (7 atoms, 240 k-points): from 14 s (bands at 741 k-points) to 32 s (bands at 1,110 k-points) on 16 vCPUs, summing to 3.2 min.", "BoltzTraP2, band interpolation and Boltzmann transport, 4 runs (7 atoms, 5 bands): from 6 s (113 irreducible k-points) to 28 s (2,220 irreducible k-points) on 4 vCPUs (AMD EPYC), summing to 53 s.", "Together these used 55 vCPU-minutes."]}}